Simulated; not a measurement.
{"film": "Ir", "face": "Ir(111)", "precursor": "Ir(acac)(CO)2", "co_reactants": ["NH3", "H2"], "abbreviations": {"Hacac": "acetylacetone (enol), C5H8O2", "acac": "acetylacetonate, C5H7O2"}, "about": "A calculated cycle of thermal atomic layer deposition (ALD), in growth on one face of the film itself, so it says nothing of nucleation on another material. Its values are calculated, and use a measurement only where they say so. The precursor and the process may never have been tried, and volatility wasn't calculated. * marks an adsorbed species, (g) a gas and (s) a solid. Formulas show which atoms are joined, and no multiple bonds.", "caveat": "In rev-vdW-DF2's tests of this slab with Cl, CO and an adatom, a finer k-mesh than the energies' moved an energy of adsorption by up to 0.02 eV (1.0%), a wider cell (where the site was the same) by 0.05 eV (2.3%), and more held layers by 0.06 eV (2.9%), where the percentages are of those energies' mean size.", "series": ["Thermal ALD on Ir(111) with NH3 and then H2, in which the metal's precursor changes", "Thermal ALD on Ir(111) from Ir(acac)(CO)2, in which the co-reactant changes", "Thermal ALD from Ir(acac)(CO)2 and NH3 and then H2, in which the film or its face changes"], "conditions": "Ir(acac)(CO)2 at 10 Pa for 2 s, then NH3 at 100 Pa for 10 s, then H2 at 100 Pa for 10 s, each followed by 5 s in vacuum.", "method": {"slab": "The slab was cut from the crystal at rev-vdW-DF2's lattice (a = 3.859 Å), and is 11.1 Å thick, with its lowest 67% of atoms held.", "dft": "Plane-wave PAW DFT in our DFT code. Each adsorbed fragment and each step was calculated alone on a slab about 11 to 14 Å wide. Learned potentials proposed poses and paths, and rev-vdW-DF2 gave the structures and the adsorbates' harmonic vibrations. r²SCAN+rVV10, optB88-vdW and RPBE are single points on those. optB88-vdW is close kin to rev-vdW-DF2, so their agreement shows little. RPBE has no dispersion, and can leave a molecule unbound on those structures, which acts as a false barrier to its landing, so its kinetics means little for bulky precursors.", "network": "The steps were listed by rule: the loss of each ligand, the scissions of small fragments, chosen transfers of H and of ligands, and the ways to volatile products. A step outside that list may be faster. A metal complex or silane that any of our cycles doses is taken only in the pose in which it lands, even where a step makes it on the face. Some have a form that is lower by 0.2 to about 2 eV, so such a step can be far too slow. A larger ligand breaks down only by the one or two routes that a rough search with the learned potential PET-MAD found easiest, and takes H in one order. That choice matters: for one Ru precursor, adding other cycles' carbon fragments cut the growth 7 to 600 times, and the precursor's own deposition thousands of times.", "rates": "Harmonic transition-state theory, on the adsorbates' own modes less a saddle's lowest, with those under 50 cm⁻¹ raised to that, and ideal gases with their full entropy. There's no tunnelling, and equivalent paths count once. Diffusion and a molecule's landing in its adsorbed state are assumed to have no barrier. An atom joins or leaves a solid, with no barrier, as a bare adatom. On a flat face a lone one usually lies well above the solid, so the last ligand may leave more easily at a real step or island. A metal atom can also do so with one of the face's O, as at a kink, and in a further run with one halogen. Either can give etching, which may or may not be real. Where DFT's layers of a compound film's own elements, or of Al or Zn, gather into islands, atoms also pass straight between those and the solids, which can speed etching as well as growth, though a step's values are a lone adatom's. Other atoms first have to leave theirs.", "simulation": "Our own mean-field rate equations, with 15 sites a nm² and nothing fitted to measurements, ran from the clean face for up to 100 cycles. Residues can go on building up for thousands, so even a growth that isn't marked as still changing may later fall, or stop. By-products never return, one with a metal, Si or B but no C or H leaves no faster than its vapour pressure in that functional allows (where it isn't also a reactant, and the calculated solids and 100 Pa of O2 can make it up; RPBE's is often many powers of ten above the others', and can give false etching), and the face keeps its structure. In a cycle, residues stay on top and block the face, and a solid that their chemical potentials favour is only noted. The precursor was also run by itself, on the steps that all its cycles on this face share, and once more with its metal's carbides, nitrides, oxides and phosphides free to grow and one atomic layer of the film within reach. Any carbon of its own can also become graphite, with no barrier, in a third such run, and in no other. In those three its own O, and its N except on a nitride, are crowded as its other fragments are. No other solid has a surface of its own, so the model can miss the growth of an oxide that ends a real window. The cycles ended sooner only where they repeated exactly, or were very slow to integrate. Any others are marked as still changing if their deposit varied by over 5% plus 0.005 atoms a nm² in the last 30, unless they swing. A swing's mean can depend on the time steps. Bare foreign adatoms that are under 1e-20 a site name no solid, unless the face also holds islands of them, or bare carbon chains.", "crowding": "A fragment's binding weakens as in DFT's layers of it, or of one with the same two or more atoms other than H, and steeply beyond the densest, which a small cell can make too sharp for a large ligand. Any other, and NH3, is raised by the layer's spreading pressure times its van der Waals footprint, and if it's volatile by at most its binding. Any attraction in DFT's layers is left out, unless single atoms gather into islands. A gas with a calculated vapour pressure counts as volatile above 1e-4 Pa, a sharp switch that can itself start or stop the growth. Only this cycle's own layers lend their curves, so another cycle on this face may crowd the same fragment differently. A molecule that may lie on top of the layer takes almost no room, so one that evaporates slowly can pile up past a layer. A metal complex's saddle is raised as its reactants are, and any other by the mean of its two sides. There are no hydrogen bonds between unlike species, so NH3 and H2O are hindered too much. In 5678 of our rev-vdW-DF2 calculations of a fragment or a saddle in a layer of another, made after this rule was chosen, the mean rise was 0.52 eV, and 0.80 eV by this rule, whose mean error was 0.50 eV (77% of the rises' mean size). 40% of those layers were of O, CO, Cl or F, and 75% on pure metals. A full layer can jam, since a step's products need their whole size in it, which can give a false lack of growth. Growth can be very sensitive to those sizes: making one residue 7% smaller cut one cycle's a hundredfold, and giving fragments that differ only in H their own sizes, in place of one, moved some onsets by over 200 K, in several functionals alike. The model also assumes that H crowds only H, that bare metal atoms crowd only each other, that a co-reactant's own O, N, halogen, Si, B, Al or Zn species crowd only each other (but for O beside a halide or oxide precursor), and that all the rest crowd each other. In DFT's layers those groups do crowd each other. The assumption stands in for a real layer's defects and for reactions on top of it, so the groups' amounts can add up to more than a real face holds. One further run has a single group. Where a layer was calculated in two cells, and its lone fragment binds more strongly in the wider one than in the narrower, that gain is left out, as is any smaller repulsion."}, "checks_against_measurements": ["This model missed our pass mark against published processes (70% of each outcome right, and temperatures within 50 K, better than guessing their median and 75% in order). So did an earlier version, whose cases guided its changes. It ran at its own doses, on flat faces, and is fitted to no case, but wasn't built blind to any. Growth counted, self-limited or not, at any temperature that the paper tried, unless one foreign solid stayed favoured. The figures are rev-vdW-DF2's. Its new cases are too few for a pass. Of 6 processes that grew the metal, it grew it in 3, but all of those are just old cases with one more dose. In 6 that grew an oxide or a nitride, it grew no metal, but nothing else either. For 7 precursors, its temperatures of decomposition were a mean 219 K from the published ones (42% of the absolute temperature; +162 K with its sign), or 120 K (23%; +40 K) if their carbon can become graphite, against 85 K for guessing their median. Many of the published ones are only upper bounds, and one is disputed. On the old cases, which are no test of the changes, it grew the metal in 19 of the 24 that did (RPBE in 4, and rev-vdW-DF2 in 2 if every adsorbate crowds every other), and wrongly in 3 of the 11 that didn't. It was off by 78 K (16%; +58 K) in 18 lowest reported temperatures of growth, against 47 K for guessing, and by 267 K (50%; +255 K) in 8 of decomposition, or 126 K (24%; +37 K) with graphite, against 86 K. Temperatures outside 50 to 650 °C count as those ends, and without graphite 9 of the 15 precursors didn't decompose below 650 °C. Most of the processes that grew the metal burn the ligands of Ru, Rh or Ir, and none confirms the model's growth from a chloride, or of a silicide or an aluminide.", "Against the tabulated enthalpies of 26 whole reactions of 12 precursors (halides, carbonyls and RuO₄), for each molecule of precursor, the mean absolute error was 1.57 eV (47% of the mean size) in rev-vdW-DF2, 1.59 (47%) in r²SCAN+rVV10, 1.94 (57%) in optB88-vdW and 1.76 (52%) in RPBE. Every one was too far uphill in every method, so the methods' spread doesn't show this error. VASP repeated three of them in all but RPBE, and was a further 0.05 to 0.36 eV uphill (2% to 13% of the error). In rev-vdW-DF2, 93 differences between them of over 0.3 eV (5.1 on average) were 15% off, and 95% had the right sign. So rev-vdW-DF2 missed our pass mark (0.5 eV and 15%). For 3 that burn two precursors' ligands, the mean absolute error was 5.53 eV (8.9% of the mean size) in rev-vdW-DF2, 4.46 (7.1%) in r²SCAN+rVV10, 5.67 (9.1%) in optB88-vdW and 4.88 (7.8%) in RPBE. So rev-vdW-DF2 missed our pass mark (the same).", "Against 15 barriers of small molecules on Ru, Rh, Ir and NiAl, derived from measurements (three are those of functionals that match molecular beams, one of them RPBE), the mean absolute error was 0.41 eV (46% of the mean size) in rev-vdW-DF2, 0.50 (55%) in r²SCAN+rVV10, 0.35 (39%) in optB88-vdW and 0.16 (18%) in RPBE. On average rev-vdW-DF2 put the 7 from the gas 0.56 eV (77%) too low, the 5 splittings on the surface 0.29 eV (31%) too low and the 3 recombinations 0.28 eV (22%) too high. In rev-vdW-DF2, 29 differences between them of over 0.2 eV (0.87 on average) were 58% off, and 86% had the right sign. So rev-vdW-DF2 missed our pass mark (0.2 eV and 25%, with differences under 50% off and 85% right in sign). RPBE met it. Trends between faces are barely tested. No measured case had a halogen, a precursor or a large ligand, or was on Mo or a silicide.", "Against 9 binding energies of H, O and small molecules on Ru, Rh and Ir, derived from measurements, the mean absolute error was 0.33 eV (29% of the mean size) in rev-vdW-DF2, 0.49 (43%) in r²SCAN+rVV10, 0.33 (29%) in optB88-vdW and 0.29 (25%) in RPBE. In rev-vdW-DF2, all of them were too strong. RPBE's error is mostly that of NH₃ and two alkanes, which it binds too weakly or not at all. In rev-vdW-DF2, 7 differences between them of over 0.2 eV (0.61 on average) were 25% off, and 100% had the right sign. So rev-vdW-DF2 missed our pass mark (0.2 eV and 25%, with differences under 50% off and 85% right in sign). Trends between faces are barely tested. No measured case had a halogen, a precursor or a large ligand, or was on Mo or a compound."], "this_network": {"fragments": 64, "steps": {"with a saddle": 102, "with an estimated top": 2}, "layers": 17}, "how_steps_are_given": "Each functional's list is the reaction energy and the barrier (electronic, in eV), and log10 of the rate constant per second at 200, 300 and 400 °C. All are for the bare face, and count from reactants that lie apart, so crowding changes them. A rate is the constant times each reactant's coverage, and a landing's is for one site at its dose's pressure. The bonds and the prefactor are rev-vdW-DF2's, and the prefactor goes with the electronic barrier at 300 °C. The lists of fastest steps rank only scissions, chosen transfers and desorption, and not additions or most other reverse steps, which may be faster.", "cycle": {"simulation": "rev-vdW-DF2's at 225 °C", "outcome": "self-limited growth, with solid C favoured", "its last cycle's balance for each Ir atom, to two figures, without traces but with side reactions, which an endless supply of gas can make huge": "Ir(acac)(CO)2(g) + 2.1 H2(g) → Ir(s) + 0.17 C2H4(g) + 4 CO(g) + 2.7 CH4(g)", "route": "One closed route along that cycle's net flows, for one unit of Ir. Others run beside it, so its net reaction needn't be the balance. On balance this route takes up no NH3.", "net": {"reaction": "Ir(acac)(CO)2(g) + 5/2 H2(g) → Ir(s) + 4 CO(g) + 3 CH4(g)", "electronic energy, and free energy at 200, 300 and 400 °C with each gas at 1 bar, in eV": {"rev-vdW-DF2": [1.27, -1.39, -1.94, -2.48], "r²SCAN+rVV10": [1.28, -1.38, -1.93, -2.47], "optB88-vdW": [1.21, -1.44, -2.0, -2.54], "RPBE": [0.5, -2.16, -2.71, -3.25]}, "agreement": "The functionals agree on the sign at 300 °C, where they differ by up to 0.78 eV, or 36% of its mean size.", "by_other_methods": {"about": "Enthalpy at 298 K, partly from measurement. The gases and the solid's free atoms are in each method, in Gaussians, with rev-vdW-DF2's vibrations. The atoms condense by their elements' measured enthalpies of sublimation (CRC Handbook, 2000), and a compound forms from its elements in rev-vdW-DF2. It has no spin–orbit coupling, whose lowering of a heavy atom would put deposition further downhill. No rate or simulation uses it. Against the tabulated enthalpies of 12 reductions of gaseous halides and oxides by H₂, the mean absolute error was 0.46 eV (20% of the mean size) in ωB97M-V, 0.55 (23%) in ωB97M(2) and 0.35 (15%) in CCSD(T). So ωB97M-V missed our pass mark (0.5 eV and 15%). On the 26 reactions by which the slabs' methods were checked, the mean absolute error was 0.72 eV (21% of the mean size) in ωB97M-V, 0.85 (25%) in ωB97M(2) and 0.32 (9.4%) in CCSD(T). On the 3 that burn ligands, the mean absolute error was 1.68 eV (2.7% of the mean size) in ωB97M-V, 1.68 (2.7%) in ωB97M(2) and 0.32 (2.1%) in CCSD(T) (on the 1 that gave a value). No scored case had Rh or Ir.", "enthalpy_at_25_°C_eV": {"CCSD(T)": 0.03, "ωB97M-V": -0.17, "ωB97M(2)": 0.53}}}, "doses": [{"dose": "Ir(acac)(CO)2", "sum": "Ir(acac)(CO)2(g) → Ir(s) + 4 CO(g) + 2 H2(g) + 3 CH*", "steps": [{"step": "Ir(acac)(CO)2(g) → Ir(acac)(CO)2*", "rev-vdW-DF2": [-2.99, 0.0, 3.6, 3.6, 3.6], "r²SCAN+rVV10": [-3.57, 0.0, 3.6, 3.6, 3.6], "optB88-vdW": [-3.0, 0.0, 3.6, 3.6, 3.6], "RPBE": [-0.96, 0.0, 3.6, 3.6, 3.6]}, {"step": "Ir(acac)(CO)2* → Ir(acac)(CO)* + CO*", "rev-vdW-DF2": [-0.07, 0.42, 7.6, 8.3, 8.8], "r²SCAN+rVV10": [-0.07, 0.35, 8.3, 8.9, 9.4], "optB88-vdW": [-0.08, 0.45, 7.3, 8.1, 8.6], "RPBE": [-0.33, 0.79, 3.7, 5.1, 6.1], "bonds_at_the_saddle": "Ir–C 2.91 Å", "log10_prefactor": 12.0}, {"step": "Ir(acac)(CO)* → Ir(CO)* + acac*", "rev-vdW-DF2": [0.37, 0.75, 4.7, 6.1, 7.0], "r²SCAN+rVV10": [0.31, 0.64, 6.0, 7.1, 7.8], "optB88-vdW": [0.47, 0.78, 4.4, 5.8, 6.8], "RPBE": [0.86, 1.25, -0.5, 1.7, 3.3], "bonds_at_the_saddle": "Ir–O 2.97 Å", "log10_prefactor": 12.7}, {"step": "acac* → CH3C(CH)O* + CH3CO*", "rev-vdW-DF2": [-0.71, 0.39, 9.1, 9.8, 10.3], "r²SCAN+rVV10": [-0.8, 0.41, 9.0, 9.7, 10.2], "optB88-vdW": [-0.7, 0.37, 9.3, 10.0, 10.4], "RPBE": [-0.94, 0.36, 9.5, 10.1, 10.6], "bonds_at_the_saddle": "C–C 2.10 Å", "log10_prefactor": 13.2}, {"step": "CH3C(CH)O* → CH3CO* + CH*", "rev-vdW-DF2": [-0.5, 0.61, 6.7, 7.7, 8.4], "r²SCAN+rVV10": [-0.59, 0.6, 6.7, 7.8, 8.5], "optB88-vdW": [-0.45, 0.69, 5.8, 7.0, 7.8], "RPBE": [-0.42, 0.76, 5.1, 6.4, 7.3], "bonds_at_the_saddle": "C–C 1.77 Å", "log10_prefactor": 13.1}, {"step": "CH3CO* → CH2CO* + H*", "times": "2", "rev-vdW-DF2": [0.23, 0.95, 3.2, 4.7, 5.8], "r²SCAN+rVV10": [0.11, 0.88, 3.9, 5.4, 6.4], "optB88-vdW": [0.33, 1.08, 1.8, 3.5, 4.8], "RPBE": [0.49, 1.19, 0.6, 2.6, 4.0], "bonds_at_the_saddle": "C–H 1.48 Å", "log10_prefactor": 13.1}, {"step": "CH2CO* → CHCO* + H*", "times": "2", "rev-vdW-DF2": [-0.23, 0.38, 10.8, 11.3, 11.7], "r²SCAN+rVV10": [-0.17, 0.45, 10.1, 10.7, 11.2], "optB88-vdW": [-0.22, 0.42, 10.3, 10.9, 11.4], "RPBE": [-0.35, 0.26, 12.1, 12.4, 12.6], "bonds_at_the_saddle": "C–H 1.43 Å", "log10_prefactor": 14.7}, {"step": "CHCO* → CO* + CH*", "times": "2", "rev-vdW-DF2": [-1.31, 0.41, 9.4, 10.1, 10.6], "r²SCAN+rVV10": [-1.49, 0.37, 9.9, 10.5, 10.9], "optB88-vdW": [-1.3, 0.44, 9.2, 9.9, 10.4], "RPBE": [-1.37, 0.39, 9.6, 10.3, 10.8], "bonds_at_the_saddle": "C–C 1.66 Å", "log10_prefactor": 13.7}, {"step": "Ir(CO)* → Ir* + CO*", "rev-vdW-DF2": [0.11, 0.48, 7.4, 8.2, 8.8], "r²SCAN+rVV10": [0.08, 0.45, 7.6, 8.4, 9.0], "optB88-vdW": [0.12, 0.52, 6.9, 7.9, 8.5], "RPBE": [0.26, 0.73, 4.7, 6.0, 7.0], "bonds_at_the_saddle": "Ir–C 2.27 Å", "log10_prefactor": 12.4}, {"step": "CO* → CO(g)", "times": "4", "rev-vdW-DF2": [2.18, 2.18, -6.5, -2.7, 0.0], "r²SCAN+rVV10": [2.43, 2.43, -9.2, -4.8, -1.8], "optB88-vdW": [2.13, 2.13, -6.0, -2.3, 0.4], "RPBE": [1.8, 1.8, -2.5, 0.7, 2.9], "log10_prefactor": 16.5}, {"step": "2 H* → H2*", "times": "2", "rev-vdW-DF2": [0.96, 1.01, 4.0, 6.0, 7.3], "r²SCAN+rVV10": [1.18, 1.19, 2.2, 4.4, 6.0], "optB88-vdW": [0.88, 0.95, 4.7, 6.5, 7.8], "RPBE": [0.77, 0.93, 4.9, 6.7, 7.9], "bonds_at_the_saddle": "H–H 0.76 Å", "log10_prefactor": 14.9}, {"step": "H2* → H2(g)", "times": "2", "rev-vdW-DF2": [0.05, 0.05, 11.1, 11.0, 11.0], "r²SCAN+rVV10": [0.06, 0.06, 11.0, 10.9, 10.9], "optB88-vdW": [0.06, 0.06, 11.0, 10.9, 10.9], "RPBE": [-0.02, 0.0, 11.8, 11.6, 11.5], "log10_prefactor": 11.4}, {"step": "Ir* → Ir(s)", "reaction_energy_eV": {"rev-vdW-DF2": -1.83, "r²SCAN+rVV10": -1.93, "optB88-vdW": -1.73, "RPBE": -1.72}}]}, {"dose": "H2", "sum": "9/2 H2(g) + 3 CH* → 3 CH4(g)", "steps": [{"step": "H2(g) → H2*", "times": "9/2", "rev-vdW-DF2": [-0.05, 0.0, 5.8, 5.7, 5.7], "r²SCAN+rVV10": [-0.06, 0.0, 5.8, 5.7, 5.7], "optB88-vdW": [-0.06, 0.0, 5.8, 5.7, 5.7], "RPBE": [0.02, 0.02, 5.8, 5.7, 5.7]}, {"step": "H2* → 2 H*", "times": "9/2", "rev-vdW-DF2": [-0.96, 0.06, 10.7, 10.8, 10.9], "r²SCAN+rVV10": [-1.18, 0.0, 11.3, 11.3, 11.3], "optB88-vdW": [-0.88, 0.07, 10.6, 10.7, 10.8], "RPBE": [-0.77, 0.16, 9.6, 9.9, 10.1], "bonds_at_the_saddle": "H–H 0.76 Å", "log10_prefactor": 11.3}, {"step": "CH* + H* → CH2*", "times": "3", "rev-vdW-DF2": [0.74, 0.82, 3.5, 5.1, 6.3], "r²SCAN+rVV10": [0.85, 0.91, 2.5, 4.3, 5.6], "optB88-vdW": [0.67, 0.78, 3.9, 5.5, 6.5], "RPBE": [0.67, 0.77, 4.0, 5.5, 6.6], "bonds_at_the_saddle": "C–H 1.13 Å", "log10_prefactor": 12.3}, {"step": "CH2* + H* → CH3*", "times": "3", "rev-vdW-DF2": [0.09, 0.4, 8.4, 9.2, 9.7], "r²SCAN+rVV10": [0.17, 0.41, 8.4, 9.1, 9.7], "optB88-vdW": [0.0, 0.43, 8.1, 8.9, 9.5], "RPBE": [-0.06, 0.39, 8.6, 9.3, 9.8], "bonds_at_the_saddle": "C–H 1.51 Å", "log10_prefactor": 12.7}, {"step": "CH3* + H* → CH4*", "times": "3", "rev-vdW-DF2": [0.13, 0.71, 5.5, 6.8, 7.7], "r²SCAN+rVV10": [0.25, 0.75, 5.1, 6.5, 7.4], "optB88-vdW": [0.08, 0.77, 4.9, 6.3, 7.3], "RPBE": [-0.22, 0.69, 5.7, 7.0, 7.9], "bonds_at_the_saddle": "C–H 1.51 Å", "log10_prefactor": 13.0}, {"step": "CH4* → CH4(g)", "times": "3", "rev-vdW-DF2": [0.14, 0.14, 11.4, 11.5, 11.5], "r²SCAN+rVV10": [0.19, 0.19, 10.9, 11.0, 11.1], "optB88-vdW": [0.18, 0.18, 11.0, 11.1, 11.2], "RPBE": [-0.09, 0.0, 13.0, 13.1, 13.1], "log10_prefactor": 12.7}]}]}, "competing_reactions": {"fastest_steps_of_each_reactant_and_ligand": {"Ir(acac)(CO)2*": [{"step": "Ir(acac)(CO)2* → Ir(acac)(CO)* + CO*", "values": "as above"}, {"step": "Ir(acac)(CO)2* → Ir(CH3C(O)CC(CH3)O)(CO)2* + H*", "rev-vdW-DF2": [-0.22, 1.02, 3.0, 4.6, 5.7], "r²SCAN+rVV10": [-0.32, 0.99, 3.4, 4.9, 6.0], "optB88-vdW": [-0.03, 1.22, 0.9, 2.8, 4.2], "RPBE": [0.31, 1.53, -2.5, 0.1, 1.9], "bonds_at_the_saddle": "C–H 1.48 Å", "log10_prefactor": 13.6}, {"step": "Ir(acac)(CO)2* → Ir(CO)2* + acac*", "note": "Its top is the highest of several saddles.", "rev-vdW-DF2": [0.35, 1.16, 0.5, 2.6, 4.1], "r²SCAN+rVV10": [0.35, 1.17, 0.5, 2.6, 4.0], "optB88-vdW": [0.43, 1.21, 0.0, 2.2, 3.7], "RPBE": [0.48, 1.47, -2.7, -0.1, 1.8], "bonds_at_the_saddle": "Ir–O 2.51 Å", "log10_prefactor": 12.8}, {"step": "Ir(acac)(CO)2* → Ir(acac)(CO)2(g)", "rev-vdW-DF2": [2.99, 2.99, -12.9, -7.4, -3.6], "r²SCAN+rVV10": [3.57, 3.57, -19.0, -12.5, -7.9], "optB88-vdW": [3.0, 3.0, -13.0, -7.5, -3.7], "RPBE": [0.96, 0.96, 8.7, 10.4, 11.5], "log10_prefactor": 18.9}], "NH3*": [{"step": "NH3* → NH3(g)", "rev-vdW-DF2": [1.3, 1.3, 2.8, 4.9, 6.5], "r²SCAN+rVV10": [1.48, 1.48, 0.9, 3.4, 5.2], "optB88-vdW": [1.28, 1.28, 3.1, 5.2, 6.7], "RPBE": [0.74, 0.74, 8.8, 9.9, 10.7], "log10_prefactor": 16.4}, {"step": "NH3* + O* → NH2* + OH*", "rev-vdW-DF2": [0.56, 1.03, 2.9, 4.5, 5.7], "r²SCAN+rVV10": [0.54, 1.13, 1.8, 3.6, 4.9], "optB88-vdW": [0.59, 1.02, 3.0, 4.6, 5.8], "RPBE": [0.64, 0.96, 3.6, 5.1, 6.2], "bonds_at_the_saddle": "N–H 1.41 Å, H–O 1.12 Å", "log10_prefactor": 13.6}, {"step": "NH3* + NH* → 2 NH2*", "rev-vdW-DF2": [0.52, 1.02, 2.5, 4.2, 5.4], "r²SCAN+rVV10": [0.5, 1.08, 2.0, 3.7, 5.0], "optB88-vdW": [0.53, 1.02, 2.5, 4.2, 5.4], "RPBE": [0.59, 1.04, 2.4, 4.1, 5.3], "bonds_at_the_saddle": "N–H 1.23 Å, H–N 1.35 Å", "log10_prefactor": 13.2}, {"step": "NH3* → NH2* + H*", "rev-vdW-DF2": [0.3, 1.32, 0.7, 2.7, 4.2], "r²SCAN+rVV10": [0.25, 1.41, -0.3, 2.0, 3.6], "optB88-vdW": [0.33, 1.33, 0.5, 2.6, 4.1], "RPBE": [0.44, 1.38, 0.0, 2.2, 3.8], "bonds_at_the_saddle": "N–H 1.66 Å", "log10_prefactor": 14.3}], "H2*": [{"step": "H2* → H2(g)", "values": "as above"}, {"step": "H2* → 2 H*", "values": "as above"}], "acac*": [{"step": "acac* → CH3C(O)CC(CH3)O* + H*", "rev-vdW-DF2": [-0.39, 0.5, 9.4, 10.2, 10.7], "r²SCAN+rVV10": [-0.48, 0.52, 9.2, 10.0, 10.5], "optB88-vdW": [-0.36, 0.51, 9.2, 10.0, 10.6], "RPBE": [-0.46, 0.32, 11.2, 11.7, 12.0], "bonds_at_the_saddle": "C–H 1.48 Å", "log10_prefactor": 14.5}, {"step": "acac* → CH3C(CH)O* + CH3CO*", "values": "as above"}, {"step": "acac* + NH3* → Hacac* + NH2*", "rev-vdW-DF2": [0.41, 1.02, 1.4, 3.2, 4.4], "r²SCAN+rVV10": [0.37, 1.02, 1.4, 3.2, 4.4], "optB88-vdW": [0.45, 1.04, 1.2, 3.0, 4.2], "RPBE": [0.58, 1.31, -1.7, 0.6, 2.2], "bonds_at_the_saddle": "N–H 2.09 Å, O–H 1.01 Å", "log10_prefactor": 12.1}], "CO*": [{"step": "CO* → CO(g)", "values": "as above"}, {"step": "CO* → C* + O*", "rev-vdW-DF2": [1.25, 3.12, -20.5, -14.8, -10.8], "r²SCAN+rVV10": [1.18, 3.24, -21.8, -15.9, -11.8], "optB88-vdW": [1.36, 3.23, -21.7, -15.8, -11.7], "RPBE": [1.66, 3.49, -24.5, -18.1, -13.6], "bonds_at_the_saddle": "C–O 1.82 Å", "log10_prefactor": 12.6}]}, "the_precursor_alone": {"about": "One dose and purge of the precursor on the clean face at 400 °C, in rev-vdW-DF2's simulation.", "gases_given_off_less_taken_up_per_nm2": {"CO(g)": 46, "H2(g)": 26, "C2H2(g)": 14, "Ir(acac)(CO)2(g)": -12, "CH2CO(g)": 0.66}, "left_on_each_nm2": {"C*": 3.1, "CH*": 1.4, "C2*": 0.85, "CHC*": 0.3}, "one_of_its_routes": "Ir(acac)(CO)2(g) → Ir(s) + 3/2 C2H2(g) + 4 CO(g) + 2 H2(g)", "steps": [{"step": "Ir(acac)(CO)2(g) → Ir(acac)(CO)2*", "values": "as above"}, {"step": "Ir(acac)(CO)2* → Ir(acac)(CO)* + CO*", "values": "as above"}, {"step": "Ir(acac)(CO)* → Ir(acac)* + CO*", "rev-vdW-DF2": [-0.04, 0.33, 8.7, 9.2, 9.6], "r²SCAN+rVV10": [-0.18, 0.22, 9.8, 10.1, 10.4], "optB88-vdW": [0.06, 0.34, 8.5, 9.1, 9.5], "RPBE": [0.39, 0.83, 3.3, 4.8, 5.9], "bonds_at_the_saddle": "Ir–C 2.63 Å", "log10_prefactor": 12.1}, {"step": "Ir(acac)* → Ir(CH3C(O)CC(CH3)O)* + H*", "rev-vdW-DF2": [-0.18, 0.9, 5.1, 6.5, 7.6], "r²SCAN+rVV10": [-0.25, 0.91, 4.9, 6.4, 7.5], "optB88-vdW": [-0.1, 0.95, 4.4, 6.0, 7.2], "RPBE": [0.08, 1.09, 3.0, 4.9, 6.1], "bonds_at_the_saddle": "C–H 1.50 Å", "log10_prefactor": 14.4}, {"step": "Ir(CH3C(O)CC(CH3)O)* → Ir* + CH3C(O)CC(CH3)O*", "rev-vdW-DF2": [0.32, 0.93, 3.7, 5.5, 6.7], "r²SCAN+rVV10": [0.33, 0.97, 3.3, 5.1, 6.4], "optB88-vdW": [0.27, 0.83, 4.8, 6.3, 7.4], "RPBE": [0.18, 0.78, 5.3, 6.7, 7.8], "bonds_at_the_saddle": "Ir–O 2.68 Å", "log10_prefactor": 13.6}, {"step": "CH3C(O)CC(CH3)O* → CH3C(C)O* + CH3CO*", "rev-vdW-DF2": [-0.19, 0.73, 5.0, 6.3, 7.1], "r²SCAN+rVV10": [-0.17, 0.74, 4.9, 6.2, 7.1], "optB88-vdW": [-0.17, 0.83, 4.0, 5.4, 6.4], "RPBE": [-0.48, 0.88, 3.5, 5.0, 6.0], "bonds_at_the_saddle": "C–C 1.90 Å", "log10_prefactor": 12.7}, {"step": "CH3C(C)O* → CH3CO* + C*", "rev-vdW-DF2": [-0.16, 0.63, 5.1, 6.3, 7.0], "r²SCAN+rVV10": [-0.36, 0.52, 6.3, 7.2, 7.8], "optB88-vdW": [-0.11, 0.71, 4.3, 5.6, 6.5], "RPBE": [0.12, 0.95, 1.7, 3.4, 4.6], "bonds_at_the_saddle": "C–C 1.96 Å", "log10_prefactor": 11.8}, {"step": "CH3CO* → CH2CO* + H*", "times": "2", "values": "as above"}, {"step": "CH2CO* → CHCO* + H*", "times": "2", "values": "as above"}, {"step": "CHCO* → CO* + CH*", "times": "2", "values": "as above"}, {"step": "CO* → CO(g)", "times": "4", "values": "as above"}, {"step": "C* + H* → CH*", "rev-vdW-DF2": [-0.47, 0.63, 6.5, 7.6, 8.4], "r²SCAN+rVV10": [-0.37, 0.68, 6.0, 7.2, 8.1], "optB88-vdW": [-0.5, 0.66, 6.2, 7.3, 8.2], "RPBE": [-0.54, 0.62, 6.6, 7.7, 8.5], "bonds_at_the_saddle": "C–H 1.53 Å", "log10_prefactor": 13.2}, {"step": "2 CH* → C2H2*", "times": "3/2", "rev-vdW-DF2": [0.63, 1.26, -0.6, 1.8, 3.5], "r²SCAN+rVV10": [0.71, 1.31, -1.2, 1.3, 3.0], "optB88-vdW": [0.56, 1.23, -0.3, 2.0, 3.6], "RPBE": [0.58, 1.23, -0.3, 2.0, 3.6], "bonds_at_the_saddle": "C–C 2.33 Å", "log10_prefactor": 12.9}, {"step": "C2H2* → C2H2(g)", "times": "3/2", "rev-vdW-DF2": [3.06, 3.06, -14.7, -9.2, -5.3], "r²SCAN+rVV10": [3.38, 3.38, -18.1, -12.0, -7.7], "optB88-vdW": [2.89, 2.89, -13.0, -7.7, -4.0], "RPBE": [2.31, 2.31, -6.8, -2.6, 0.3], "log10_prefactor": 17.7}, {"step": "2 H* → H2*", "times": "2", "values": "as above"}, {"step": "H2* → H2(g)", "times": "2", "values": "as above"}, {"step": "Ir* → Ir(s)", "values": "as above"}]}, "by_thermodynamics": {"about": "Each reactant's most favourable overall reaction by itself or with the film, whatever its rate, among the calculated solids and this network's gases, by rev-vdW-DF2's free energy at 300 °C.", "Ir(acac)(CO)2": {"reaction": "Ir(acac)(CO)2(g) → Ir(s) + 13/4 C(s) + 2 CO2(g) + 7/4 CH4(g)", "electronic energy, and free energy at 200, 300 and 400 °C with each gas at 1 bar, in eV": {"rev-vdW-DF2": [-2.57, -4.21, -4.52, -4.82], "r²SCAN+rVV10": [-2.59, -4.23, -4.54, -4.84], "optB88-vdW": [-2.44, -4.08, -4.39, -4.69], "RPBE": [-2.17, -3.81, -4.12, -4.43]}, "agreement": "The functionals agree on the sign at 300 °C, where they differ by up to 0.42 eV, or 10% of its mean size."}, "NH3": {"reaction": "NH3(g) → 3/2 H2(g) + 1/2 N2(g)", "electronic energy, and free energy at 200, 300 and 400 °C with each gas at 1 bar, in eV": {"rev-vdW-DF2": [0.84, -0.01, -0.12, -0.24], "r²SCAN+rVV10": [0.99, 0.14, 0.03, -0.09], "optB88-vdW": [0.77, -0.08, -0.19, -0.31], "RPBE": [0.8, -0.05, -0.16, -0.28]}, "agreement": "The functionals disagree on the sign at 300 °C, where they differ by up to 0.22 eV, or 176% of its mean size."}, "H2": "none"}, "decomposition_in_the_gas": {"method": "Single points in Gaussian bases in our DFT code, on PBE0-D3(BJ) structures, for the single steps that a search with the learned potential OrbMol-v2 found likeliest. Saddles have transition-state theory's rates, and bonds that break without one a ceiling, from rejoining at every collision. The rates are for 10 Pa of the vapour in 100 Pa of N2, and are forward ones alone, so less is lost where the products rejoin. Surfaces, chains and routes of several steps aren't counted, and can be far faster. Against 5 measured rates of silanes' and aluminium alkyls' eliminations at high pressure, the rates were off by a mean factor of 18.1 in ωB97M-V, 19.8 in PBE0-D3(BJ) and 86.0 in r²SCAN-D4. As free-energy barriers, in ωB97M-V, 8 differences between them of over 0.2 eV (0.68 on average) were 29% off, and 100% had the right sign. So ωB97M-V missed our pass mark (tenfold, with differences under 50% off and 85% right in sign). No transition metal's rate was checked, nor the slowing at low pressure. These rates aren't in the simulation.", "Ir(acac)(CO)2": {"fastest_at_400_°C": "Ir(acac)(CO)2 → Ir(acac)(CO) + CO", "log10 of a ceiling on the calculated channels' forward rate per second at 200, 300 and 400 °C": {"ωB97M-V": [-11.7, -6.4, -2.7], "PBE0-D3(BJ)": [-14.8, -9.0, -5.0], "r²SCAN-D4": [-15.8, -9.8, -5.7], "ωB97M(2)": [-13.8, -8.1, -4.2], "CCSD(T)": [-12.9, -7.4, -3.6]}}, "NH3": {"fastest_at_400_°C": "NH3 → NH2 + H", "log10 of a ceiling on the calculated channels' forward rate per second at 200, 300 and 400 °C": {"ωB97M-V": [-38.2, -29.6, -23.6], "PBE0-D3(BJ)": [-36.8, -28.6, -22.7], "r²SCAN-D4": [-36.3, -28.1, -22.3], "ωB97M(2)": [-38.4, -29.8, -23.8], "CCSD(T)": [-37.9, -29.4, -23.5]}}, "H2": {"fastest_at_400_°C": "H2 → 2 H", "log10 of a ceiling on the calculated channels' forward rate per second at 200, 300 and 400 °C": {"ωB97M-V": [-39.8, -31.6, -25.8], "PBE0-D3(BJ)": [-38.0, -30.1, -24.5], "r²SCAN-D4": [-39.4, -31.3, -25.6], "ωB97M(2)": [-39.8, -31.6, -25.8], "CCSD(T)": [-40.2, -31.9, -26.1]}}}}, "simulated_growth": {"about": "Simulated every 25 °C. Growth is the metal's atoms a nm² in the last cycle, and counts from 0.15. It's unlimited, as in chemical vapour deposition, if it's over 30 or if a dose of the precursor by itself still deposits over a quarter as much after 200 to 1,900 s of it, on the shared steps, which lack any traps or routes that this cycle's add. That deposit may then still be changing, by tenfold or more. What one reactant deposits otherwise is named at about that share, and etching is a net loss of the metal. Such rates assume an endless supply of gas. Self-limited growth needn't be saturated, since the cycle may clear the residues that stop a reactant by itself. A window is where growth is self-limited, the metal's share of the deposit is within 9 at.% of the film's, the precursor doesn't go on depositing with its residues, and no foreign solid is named. One is named only if it's favoured at the end of every dose (in unlimited growth, of the precursor's), among the elements and the incomplete set of compounds, nearly all binary, that were calculated. The face also has to hold over one atom a nm² of each of its foreign elements, even if only in whole ligands, so a solid may be favoured within a window too. Of several, the one that gains most for each of its atoms is named, though another may be more stable. All four functionals put every checked deposition from a halide, a carbonyl or RuO4 too far uphill, by about half of its enthalpy's mean size, so a lack of growth, or etching, may be false even where they agree.", "doubt": "The precursor's carbon has no sink in the model's main runs, so any that stays shuts the face, and limits the growth by assumption. A lack of deposition by the precursor alone, or a window's upper end, is therefore no sign that it's stable. In the other limit, if its carbon can also become graphite with no barrier, which may be too easy, the precursor alone first goes on depositing at 175 °C in rev-vdW-DF2. Only bare C atoms and chains become graphite, so any other fragments can jam the face, and delay that by over 100 K.", "rev-vdW-DF2": {"outcomes": {"50 to 100 °C": "no growth of Ir, with solid C favoured", "125 °C": "no growth of Ir", "150 to 300 °C": "self-limited growth, with solid C favoured", "325 to 650 °C": "unlimited growth, with solid C favoured"}, "°C": [100, 150, 200, 250, 300, 350, 400], "Ir in a cycle": [0.0085, 0.21, 1.4, 2.7, 2.8, 4.9, 12], "Ir from the precursor alone, with no sink for its carbon": [0, 0.015, 0, 0.018, 0.36, 2.4, 8.9], "Ir from the precursor alone, if its residues can form solids, and its carbon graphite, with no barrier": [0, 0.11, 1.5, 22, 220, 1600, 8200], "C left in broken ligands by its first dose": [6.7, 5.9, 7.4, 13, 13, 8.8, 6.8], "at_125_°C_where_the_cycles_give_no_growth": {"left_on_each_nm2": {"CO*": 8.3, "N*": 0.18}, "most_limiting_step": "CO* → CO(g), in the dose and purge of NH3. Its barrier on the bare face is 2.18 eV. Made ten times faster both ways, it raises the growth a few cycles later from 0.061 to 0.17, the most of 21 tried that pile up no residue. Over the last 20 of 200 more cycles the mean growth is 0.17 with that haste, and 0.061 without."}}, "r²SCAN+rVV10": {"outcomes": {"50 °C": "no growth of Ir, with solid C favoured", "75 °C": "no growth of Ir", "100 °C": "no growth of Ir, with solid C favoured", "125 to 150 °C": "no growth of Ir", "175 to 350 °C": "self-limited growth", "375 to 650 °C": "unlimited growth, with solid C favoured"}, "°C": [100, 150, 200, 250, 300, 350, 400], "Ir in a cycle": [0, 0.062, 0.55, 2.4, 3.1, 4.2, 11], "Ir from the precursor alone, with no sink for its carbon": [0, 0.0058, 0, 0, 0.11, 0.95, 7.5], "Ir from the precursor alone, if its residues can form solids, and its carbon graphite, with no barrier": [0, 0.021, 0.37, 4.4, 47, 370, 2200], "C left in broken ligands by its first dose": [7.5, 6.3, 5.0, 8.2, 10, 9.7, 8.7], "at_150_°C_where_the_cycles_give_no_growth": {"left_on_each_nm2": {"CO*": 9.3, "H*": 0.63, "N*": 0.1, "NH3*": 0.084}, "most_limiting_step": "CO* → CO(g), in the dose and purge of NH3. Its barrier on the bare face is 2.43 eV. Made ten times faster both ways, it raises the growth a few cycles later from 0.062 to 0.2, the most of 19 tried that pile up no residue. Over the last 20 of 200 more cycles the mean growth is 0.2 with that haste, and 0.062 without."}}, "optB88-vdW": {"outcomes": {"50 to 125 °C": "no growth of Ir, with solid C favoured", "150 to 325 °C": "self-limited growth, with solid C favoured", "350 to 650 °C": "unlimited growth, with solid C favoured"}, "°C": [100, 150, 200, 250, 300, 350, 400], "Ir in a cycle": [0, 0.2, 1.8, 3.0, 3.1, 4.4, 9.6], "Ir from the precursor alone, with no sink for its carbon": [0, 0.008, 0, 0.0073, 0.21, 1.9, 8.3], "Ir from the precursor alone, if its residues can form solids, and its carbon graphite, with no barrier": [0, 0.12, 2.1, 33, 340, 2400, 12000], "C left in broken ligands by its first dose": [7.3, 6.3, 11, 16, 16, 12, 5.7], "at_125_°C_where_the_cycles_give_no_growth": {"left_on_each_nm2": {"CO*": 7.9, "N*": 0.3, "NH*": 0.17}, "most_limiting_step": "CO* → CO(g), in the dose and purge of NH3. Its barrier on the bare face is 2.13 eV. Made ten times faster both ways, it raises the growth a few cycles later from 0.057 to 0.16, the most of 26 tried that pile up no residue. Over the last 20 of 200 more cycles the mean growth is 0.16 with that haste, and 0.057 without."}}, "RPBE": {"outcomes": {"50 to 100 °C": "no growth of Ir", "125 °C": "no growth of Ir, with solid C favoured", "150 to 175 °C": "no growth of Ir", "200 to 375 °C": "no growth of Ir, with solid C favoured", "400 °C": "no growth of Ir", "425 to 650 °C": "self-limited growth"}, "°C": [100, 150, 200, 250, 300, 350, 400], "Ir in a cycle": [0, 0, 0, 0, 0.0084, 0.017, 0.085], "Ir from the precursor alone, with no sink for its carbon": [0, 0, 0, 0, 0, 0, 0], "Ir from the precursor alone, if its residues can form solids, and its carbon graphite, with no barrier": [0, 0.0072, 0.036, 0.32, 0.53, 0.47, 0.38], "C left in broken ligands by its first dose": [0, 0.23, 0.91, 0.76, 0.98, 0.93, 0.73], "at_400_°C_where_the_cycles_give_no_growth": {"left_on_each_nm2": {"C*": 0.88}, "most_limiting_step": "NH3* → NH2* + H*, in the dose and purge of NH3. Its barrier on the bare face is 1.38 eV. Made ten times faster both ways, it raises the growth a few cycles later from 0.085 to 0.28, the most of 24 tried that pile up no residue. Over the last 20 of 200 more cycles the mean growth is 0.28 with that haste, and 0.085 without."}}, "rev-vdW-DF2, if every adsorbate crowds every other": {"50 to 125 °C": "no growth of Ir, with solid C favoured", "150 to 300 °C": "self-limited growth, with solid C favoured", "325 to 650 °C": "unlimited growth, with solid C favoured"}}, "one_simulated_cycle": {"about": "Cycle 10 of rev-vdW-DF2's simulation at 225 °C, on each nm². Only the largest amounts are given.", "doses": [{"dose": "Ir(acac)(CO)2", "gases_given_off_less_taken_up": {"CO(g)": 7.5, "H2(g)": 3.0, "Ir(acac)(CO)2(g)": -2.2}, "left_after_its_purge": {"CH*": 4.9, "CH3C(C)O*": 2.2, "CH2C*": 0.1, "CH3C*": 0.053}}, {"dose": "NH3", "gases_given_off_less_taken_up": {"H2(g)": 8.8, "NH3(g)": -5.5, "CO(g)": 1.4, "N2(g)": 0.0094}, "left_after_its_purge": {"CH*": 7.0, "N*": 5.4, "CH3C(C)O*": 0.8, "CH2C*": 0.3, "CH3C*": 0.15}}, {"dose": "H2", "gases_given_off_less_taken_up": {"H2(g)": -17, "CH4(g)": 5.9, "NH3(g)": 5.4, "C2H4(g)": 0.37, "CO(g)": 0.026, "CH3CHO(g)": 0.0056}, "left_after_its_purge": {"CH*": 2.2, "CO*": 0.77, "C*": 0.71}}]}, "simulated_window_up_to_400_°C": {"rev-vdW-DF2": "none", "r²SCAN+rVV10": "175 to 350 °C", "optB88-vdW": "none", "RPBE": "none", "agreement": "The functionals disagree on whether there is one.", "rev-vdW-DF2, if every adsorbate crowds every other": "none", "what the precursor's own deposition leaves of each window if its carbon can also become graphite with no barrier": {"r²SCAN+rVV10": "175 °C"}, "self-limited growth, without the window's other conditions": {"rev-vdW-DF2": "150 to 300 °C", "r²SCAN+rVV10": "175 to 350 °C", "optB88-vdW": "150 to 325 °C", "RPBE": "none"}}}